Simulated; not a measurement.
{"formula": "SrAu2Al5", "space_group": "Immm", "property": "electric field gradients and quadrupole couplings", "method": {"name": "r²SCAN", "program": "dft", "known_error": "These runs use's own PAW data, which differ from the ground state's."}, "notes": ["The gradients are for atoms at rest. Vzz is the tensor's principal value of largest size. A coupling is the size of eQVzz/h, for the isotope's tabulated quadrupole moment Q (Stone, IAEA, INDC(NDS)-0833, 2021). A site's number counts its element's sites in the structure's order.", "Spin–orbit coupling is left out, which can move the gradients at and beside Au. In our tests it moved some heavy elements' by next to nothing, and Bi's in Bi₂Se₃ by over half."], "caution": "Some of these results are doubtful; see the notes after them.", "values": {"sites": {"Sr": {"Vzz_1e21_V_per_m2": 6.39, "asymmetry": 0.05, "isotope": "87Sr", "quadrupole_coupling_size_MHz": 47.2, "highest_NQR_line_MHz": 7.86}, "Au": {"Vzz_1e21_V_per_m2": -2.03, "asymmetry": 0.95, "Vzz_axis": "along b", "isotope": "197Au", "quadrupole_coupling_size_MHz": 26.9, "highest_NQR_line_MHz": 15.3}, "Al1": {"Vzz_1e21_V_per_m2": -3.1, "asymmetry": 0.19, "isotope": "27Al", "quadrupole_coupling_size_MHz": 11.0, "highest_NQR_line_MHz": 3.27}, "Al2": {"Vzz_1e21_V_per_m2": -1.66, "asymmetry": 0.06, "isotope": "27Al", "quadrupole_coupling_size_MHz": 5.9, "highest_NQR_line_MHz": 1.77}}}, "structure": {"cell": {"a": 4.172, "b": 7.441, "c": 10.063}, "sites": [["Sr", "2a", 0, 0, 0], ["Au", "4j", 0.5, 0, 0.2532], ["Al", "2d", 0.5, 0, 0.5], ["Al", "8l", 0, 0.1864, 0.3544]], "relaxed_in": "r²SCAN", "starting_structure": "a calculated one from the Open Quantum Materials Database"}, "ground_state": {"method": "r²SCAN", "program": "dft", "energy_above_hull_meV_per_atom": 14, "magnetic_order": "none"}, "notes_on_the_results": {"notes": ["At Au, a coarser mesh of k-points changes the gradient by 21%.", "By Löwdin's projections in the DFT code, Au's d orbitals hold 9.52 electrons, and dxy + dx²−y² − (dxz + dyz)/2 − dz² is +0.01, with z along the axis of Vzz. These counts move charge from anions to cations, so they compare only between sites with like neighbours, and to about 0.03 electron. A positive imbalance makes Vzz more positive, but uneven p orbitals, which aren't counted, often outweigh it.", "The gradient at Au is less sure than the known error says. Those of linear gold(I) were 11 to 38% too small, and those of square-planar gold(III) up to 1.9 mm/s off, most of all where the measured one is near zero.", "At Sr, Al1 and Al2, a coarser mesh of k-points may change the gradient by up to a quarter, or by 0.04 × 10²¹ V/m² where it is small.", "Where the asymmetry is near 1, Vzz's sign and axis say little."]}, "run_times": {"this_property": ["r²SCAN single point with electric field gradients (8 atoms, 2,560 k-points): 33 s on 4 vCPUs (Intel Xeon).", "r²SCAN single point with electric field gradients on a coarser k-mesh as a check (8 atoms, 1,215 k-points): 27 s on 4 vCPUs (Intel Xeon).", "r²SCAN single point (8 atoms, 576 k-points): 15 s on 4 vCPUs (AMD EPYC).", "Together these used 5.0 vCPU-minutes."]}}